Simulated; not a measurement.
{"formula": "La3Pt3Bi4", "space_group": "I-43d", "property": "surface energy and work function", "of": {"face": "(1 0 0)", "terminations": ["LaPt, with 2 Bi at 0.41 Å beneath it as cut", "2 Bi, with La2Pt2 at 0.86 Å beneath it as cut"]}, "method": {"name": "r²SCAN+rVV10 on a slab", "program": "dft", "known_error": "In our r²SCAN tests, work functions were 0.2 eV too low on average and up to 0.7 (37 faces of 16 crystals), and five elements' mean surface energies within 21% of measurement; compounds' are untested."}, "notes": ["The surface stress is rough: in our test on one face of a metal, it went from 0.8 to 1.9 N/m with the mesh and the thickness.", "The cut breaks 15.5 La–Bi (3.51 to 3.53 Å), 7.7 La–Pt (3.11 Å) and 5.8 Pt–Bi (2.85 Å) bonds per nm², for the two new faces together.", "The slab's two sides differ, so its energy and stress are their means, and any pair of numbers is in the order of the terminations.", "The slab is bare and stoichiometric. A learned potential (PET-OMat) chose its cut and starting positions, from which r²SCAN+rVV10 relaxed it, with its middle held. A reconstruction may have been missed, and no other thickness was tried.", "The values leave out spin–orbit coupling."], "caution": "Some of these results are doubtful; see the notes after them.", "structure": {"cell": {"a": 10.172}, "sites": [["La", "12a", 0.375, 0, 0.25], ["Pt", "12b", 0.875, 0, 0.25], ["Bi", "16c", 0.0845, 0.0845, 0.0845]], "relaxed_in": "r²SCAN+rVV10", "starting_structure": "a calculated one from the Materials Project", "slab": {"atoms": 60, "thickness_A": 15.3, "surface_cell": {"a": 10.17, "b": 10.17, "gamma": 90.0}}}, "values": {"mean_surface_energy_J_per_m2": 1.07, "work_function_eV": [3.74, 3.99], "mean_tensile_surface_stress_averaged_over_directions_N_per_m": 0.3, "outer_atoms_move_out_from_slab_middle_A": [{"La": -0.42, "Pt": -0.22}, {"Bi": -0.36}]}, "ground_state": {"method": "r²SCAN+rVV10", "program": "dft", "energy_above_hull_meV_per_atom": 9, "magnetic_order": "none"}, "notes_on_the_results": {"notes": ["Relaxing moves Bi atoms by up to 1.2 Å, so the values are of a face that has rearranged, and may no longer end as it was cut.", "Another cut of this face gives 1.08 J/m², as the mean of its two sides.", "Another cut of this face gives 1.11 J/m²."]}, "run_times": {"this_property": ["The learned potential PET-OMat, first guess at the structure, which DFT may not use (20 atoms): 11 s on 4 vCPUs (AMD EPYC).", "The learned potential PET-OMat, screening and relaxations of candidate slabs, 3 runs (at most 112 atoms): from 42 s (1 face) to 3.8 min (7 faces) on 16 vCPUs, summing to 5.3 min.", "r²SCAN+rVV10 relaxation in a fixed cell, 6 runs (cell with vacuum): from 2.2 min (40 atoms, 25 k-points, 5 steps) to 8.9 min (60 atoms, 16 k-points, 13 steps) on 16 vCPUs (AMD EPYC), summing to 25 min.", "r²SCAN+rVV10 relaxation in a fixed cell (40 atoms, 25 k-points, cell with vacuum, 6 steps): 8 s on one H100 GPU.", "r²SCAN+rVV10 single point, 9 runs: from 72 s (20 atoms, 448 k-points) to 3.8 min (60 atoms, 28 k-points, cell with vacuum) on 16 vCPUs (AMD EPYC), summing to 23 min.", "r²SCAN+rVV10 single point (40 atoms, 49 k-points, cell with vacuum): 8 s on one H100 GPU.", "Together these used 14 vCPU-hours and 16 s of an H100.", "These runs were for 7 cuts of its faces together."]}}